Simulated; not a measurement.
{"formula": "C32H20Co2N2O8", "space_group": "C2/m", "property": "band gap under pressure", "method": {"name": "r²SCAN+rVV10, from cells of slightly less and more volume with the shape and atoms relaxed, at 0 K", "program": "dft", "known_error": "In our tests of r²SCAN on nine mostly stiff crystals without moments, the gap's dE/d ln V was on average 1.0 eV from the measured one and its dE/dP 7 meV per GPa, though a soft crystal's error per GPa can be many times that."}, "notes": ["Its molecules, chains or layers are only weakly bound to one another, so the modulus, and any slope per GPa, is rough.", "The remaining notes are on the crystal's structure and ground state.", "The gap in r²SCAN+rVV10 is typically 20 to 30% too narrow, by our tests."], "caution": "Some of these results are doubtful; see the notes after them.", "values": {"gap_slope_with_pressure_meV_per_GPa": -26.1, "gap_slope_with_log_volume_eV": 0.45, "least_direct_gap_slope_with_log_volume_eV": 0.41, "hydrostatic_bulk_modulus_GPa": 17.1}, "structure": {"cell": {"a": 7.279, "b": 20.285, "c": 9.33, "beta": 112.45}, "sites": [["N", "4i", 0.1409, 0, 0.1533], ["H", "4i", 0.0996, 0, 0.7807], ["H", "4i", 0.3517, 0, 0.0555], ["H", "8j", 0.0429, 0.231, 0.1172], ["H", "8j", 0.0625, 0.3943, 0.1081], ["H", "8j", 0.1859, 0.2223, 0.3989], ["H", "8j", 0.2284, 0.3297, 0.9641], ["Co", "4i", 0.3684, 0, 0.3831], ["C", "4i", 0.0546, 0, 0.8789], ["C", "4i", 0.1936, 0, 0.0305], ["C", "8j", 0.0333, 0.2016, 0.8257], ["C", "8j", 0.0448, 0.1606, 0.5855], ["C", "8j", 0.0472, 0.1974, 0.3345], ["C", "8j", 0.1727, 0.4163, 0.4019], ["C", "8j", 0.1981, 0.3675, 0.1688], ["C", "8j", 0.2089, 0.1685, 0.9102], ["C", "8j", 0.223, 0.128, 0.6698], ["O", "8j", 0.0007, 0.4347, 0.6863], ["O", "8j", 0.2397, 0.0649, 0.4592]], "relaxed_in": "r²SCAN+rVV10", "starting_structure": "a measured one from the Crystallography Open Database"}, "ground_state": {"method": "r²SCAN+rVV10", "program": "dft", "energy_above_hull_meV_per_atom": 205, "band_gap_eV": 1.58, "magnetic_order": "none"}, "notes_on_the_results": {"notes": ["With 2% less and more volume (steps of 0.02 in ln V), and the shape and atoms relaxed, the pressure changes by +0.37 and −0.31 GPa, which is a bulk modulus of 17.1 GPa. Each 1% of volume changes a by −0.10%, b by 0.97% and c by 0.03%, and the angles too.", "The r²SCAN+rVV10 gap changes by −11 meV when squeezed and by +7 meV when stretched, so dE/d ln V is 0.45 eV and dE/dP is −26.1 meV per GPa.", "The least direct gap changes by −9 meV when squeezed and by +7 meV when stretched, so its dE/d ln V is 0.41 eV and its dE/dP is −24.1 meV per GPa.", "A slope of under 1 eV in the volume is within the method's error, so even its sign is unsure.", "The remaining notes are on the crystal's structure and ground state.", "Its volume ends 7% smaller than in the measured structure from which it began. The calculation leaves out thermal and zero-point expansion.", "The crystal's relaxation began in space group P-1 with 64 atoms in the primitive cell, and ended within 0.03 Å of the higher symmetry of space group C2/m."]}, "run_times": {"this_property": ["r²SCAN+rVV10 relaxation in a fixed cell, 11 runs (64 atoms, 75 k-points): from 34 s (1 step) to 2.2 min (7 steps) on 16 vCPUs (AMD EPYC), summing to 16 min.", "r²SCAN+rVV10 single point with band energies, 3 runs (64 atoms, 18 k-points): from 24 s (bands at 71 k-points) to 30 s (bands at 70 k-points) on 16 vCPUs (AMD EPYC), summing to 83 s.", "Together these used 4.5 vCPU-hours."]}}